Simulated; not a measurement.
{"formula": "Rb2SrCuCl5", "space_group": "Cmc2_1", "property": "refractive index and optical absorption", "method": {"name": "r²SCAN+rVV10 by independent particles, moved to HSE06's gap, without excitons, local fields, phonons or spin–orbit coupling", "program": "dft", "known_error": "In our tests on 54 crystals with direct gaps over 1.2 eV, it missed the refractive index measured below the gap by 3% on average, while Abbe numbers were about a quarter too high, and absorption near the edge was often only half the measured."}, "notes": ["The onsets share the error of HSE06's gap. In our tests on 80 compounds of Cu or Ag, HSE06 missed the measured gap by 0.35 eV on average, and was usually too narrow.", "The remaining notes are on the crystal's structure and ground state.", "r²SCAN binds monovalent Cu in halides too weakly against divalent Cu and the metal, by 0.3 to 0.5 eV for each Cu atom in our tests against measurement. So it makes the real CuCl, CuBr and CuI unstable, and halides with less Cu too stable.", "r²SCAN+rVV10 puts Cu's and Ag's filled d levels too high, so such a compound's gap is typically 1 to 2 eV too narrow, and can close."], "values": {"refractive_index_at_long_wavelengths": 1.66, "electronic_permittivity": 2.75, "refractive_index_at_589_nm": 1.68, "refractive_index_at_589_nm_by_polarisation": {"along a": 1.7, "along b": 1.67, "along c": 1.67}, "birefringence_at_long_wavelengths": 0.029, "birefringence_at_589_nm": 0.035, "abbe_number": 42, "onset_of_direct_absorption_at_1_per_μm_eV": 4.13, "onset_above_band_gap_eV": 0.15, "onset_of_direct_absorption_at_10_per_μm_eV": 5.91, "direct_absorption_at_589_nm_per_μm": 0, "efficiency_of_an_ideal_solar_cell_0.5_μm_thick_by_direct_absorption_percent": 0.0}, "structure": {"cell": {"a": 4.21, "b": 18.214, "c": 13.384}, "sites": [["Rb", "4a", 0, 0.1124, 0], ["Rb", "4a", 0, 0.1261, 0.3463], ["Sr", "4a", 0, 0.1859, 0.6591], ["Cu", "4a", 0, 0.4545, 0.2696], ["Cl", "4a", 0, 0.0287, 0.6906], ["Cl", "4a", 0, 0.2995, 0.0144], ["Cl", "4a", 0, 0.3212, 0.3094], ["Cl", "4a", 0, 0.3401, 0.6721], ["Cl", "4a", 0, 0.4932, 0.9232]], "relaxed_in": "r²SCAN+rVV10", "starting_structure": "a calculated one from the Alexandria database"}, "ground_state": {"method": "r²SCAN+rVV10", "program": "dft", "energy_above_hull_meV_per_atom": 39, "magnetic_order": "none"}, "notes_on_the_results": {"notes": ["Every transition is moved up by 1.43 eV, which makes the least direct gap 3.98 eV, as in HSE06. That is also its band gap.", "The transition across r²SCAN+rVV10's least direct gap, at Γ, is weak: its Kane energy 2|p|²/m is 0.12 eV, as a mean over polarisations (0.00 along a, 0.00 along b and 0.36 along c). The first transition at that point whose mean Kane energy is 1 eV or more lies 2.82 eV higher.", "Some polarisation reaches 1 per μm at 4.09 eV, and at 4.90 eV all of them do, a spread of 0.81 eV. By axis, it is first reached at 4.09 eV along a, 4.90 eV along b and 4.27 eV along c.", "Up to 11 eV, the mean ε₂, smoothed by 0.1 eV, has peaks of 0.36 at 4.8 eV and 0.67 at 6.0 eV."]}, "run_times": {"this_property": ["HSE06 single point with band energies (18 atoms, 20 k-points, bands at 3 k-points): 49 s on 16 vCPUs (Intel Xeon).", "r²SCAN+rVV10 single point with independent-particle optics (18 atoms, 40 k-points, 20-point k-mesh for the optics, 183 bands, k·p interpolation between the k-points): 4.1 min on 4 vCPUs (Intel Xeon).", "r²SCAN+rVV10 single point with independent-particle optics (18 atoms, 40 k-points, 1 k-point for the optics, 49 empty bands): 2.6 min on 4 vCPUs (Intel Xeon).", "Together these used 40 vCPU-minutes."]}}